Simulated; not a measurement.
{"formula": "In3AlAs4", "space_group": "P-43m", "property": "a dopant's or impurity's charge states, levels and formation energy", "of": {"defect": "Gd on Al's site"}, "series": ["Guests on Al's site in In3AlAs4 (P-43m)", "Gd on Al's site in different crystals"], "results": {"r²SCAN+rVV10": {"method": {"name": "r²SCAN+rVV10 supercell at one k-point, searched from several starting structures in PBEsol, corrected for its size, and set against HSE06's band edges, with the energies of the states that are stable or nearly so from a larger supercell of 96 atoms at four k-points, with the 4f electrons of Gd held in the core, as many as Gd³⁺ has", "program": "VASP 6.6.1 for the supercells and the alignment of the band edges, and our DFT code for the host's permittivities, gap in HSE06 and competing phases, with our own scripts for the search, the relaxations and the size correction", "known_error": "As it's run here, against 16 measured levels of s and p elements on a site (12 in Si or Ge), this method was 0.09 eV off on average, or 7% of the gap (34% at worst), where guessing mid-gap is 31% off. That passed our mark. It gave no value for 2 more. The tests of the method as it's run here weren't blind: the calculation, and our rules for which values count, were refined after results on those cases had been seen, though nothing was fitted to them. Any level at which the 4f shell of Gd gains or loses an electron is missing, and so is any charge that needs one. Formation energies were checked only for 8 interstitial 3d metals in Si, and were 0.43 eV (16%) from measured ones on average, and mostly too low.", "formation_energies": "They are VASP's, all raised by 0.02 eV, which is our DFT code's difference from it on single points at a charge of 0, each with its own elements. That is because VASP's PAW files here are lighter."}, "values": {"host_band_gap_in_HSE06_eV": 1.04, "stable_charges": [0], "transition_levels": [], "formation_energy_with_fermi_level_at_valence_band_top_eV": {"0": 1.73}, "formation_energy_with_fermi_level_in_mid_gap_eV": 1.73, "growth_for_these_energies": {"favours_the_defect": "most", "chemical_potentials_from_elements_at_0_K_eV": {"Gd": -2.92, "Al": -0.49}, "in_equilibrium_with": ["the phases into which the crystal would decompose, in its place", "solid AlAs from the Materials Project", "solid GdAs from the Materials Project"]}}, "bader_charges": {"method": "Bader's partition of r²SCAN+rVV10's density in our DFT code, on VASP's structures and spins, in units of e. They are usually much smaller than formal charges.", "by_the_cell's_charge": {"0": {"guest": 1.69, "atom_that_it_replaces": 2.08, "nearest_neighbours": [{"element": "As", "count": 4, "mean_charge": -1.07, "in_the_perfect_crystal": -1.15}]}}}, "second_code": {"method": "Our DFT code repeated the stable states in r²SCAN+rVV10 as single points on VASP's structures and spins, with its own PAW files and its own energies of the elements. It then searched each for a lower electronic state, with the spin free and the atoms held. The structures, the band edges, any change in a larger supercell and any hydrogen-like estimate are taken from the first calculation, so those aren't checked.", "formation_energy_from_the_elements_in_mid_gap": {"VASP_eV": -0.72, "dft_eV": -0.7, "difference_as_percent": 2.8}, "search_by_charge": {"0": "It found no state more than 0.05 eV lower."}}}, "HSE06": {"method": {"name": "HSE06 supercell at one k-point, with the atoms relaxed from where r²SCAN+rVV10 left them after a search in PBEsol, and corrected for its size, with r²SCAN+rVV10's changes of energy in a larger supercell of 96 atoms at four k-points, with the 4f electrons of Gd held in the core, as many as Gd³⁺ has", "program": "Our DFT code, after the semilocal runs in VASP 6.6.1, with our own scripts for the search, the relaxations and the size correction", "known_error": "As it's run here, against 18 measured levels of s and p elements on a site (13 in Si or Ge), this method was 0.08 eV off on average, or 9% of the gap (36% at worst), and mostly too high, where guessing mid-gap is 32% off. That passed our mark. The tests of the method as it's run here weren't blind: the calculation, and our rules for which values count, were refined after results on those cases had been seen, though nothing was fitted to them. Any level at which the 4f shell of Gd gains or loses an electron is missing, and so is any charge that needs one."}, "values": {"host_band_gap_eV": 1.04, "stable_charges": [0], "transition_levels": []}}, "DD-RSH-CAM": {"method": {"name": "DD-RSH-CAM supercell at one k-point, with the atoms relaxed from where r²SCAN+rVV10 left them after a search in PBEsol, and corrected for its size, with r²SCAN+rVV10's changes of energy in a larger supercell of 96 atoms at four k-points, with the 4f electrons of Gd held in the core, as many as Gd³⁺ has", "program": "Our DFT code, after the semilocal runs in VASP 6.6.1, with our own scripts for the search, the relaxations and the size correction", "known_error": "As it's run here, against 16 measured levels of s and p elements on a site (13 in Si or Ge), this method was 0.10 eV off on average, or 10% of the gap (42% at worst), and mostly too high, where guessing mid-gap is 31% off. That passed our mark. It gave no value for 2 more. The tests of the method as it's run here weren't blind: the calculation, and our rules for which values count, were refined after results on those cases had been seen, though nothing was fitted to them. Any level at which the 4f shell of Gd gains or loses an electron is missing, and so is any charge that needs one."}, "values": {"host_band_gap_eV": 1.15, "stable_charges": [0], "transition_levels": []}}}, "agreement": "The functionals r²SCAN+rVV10, HSE06 and DD-RSH-CAM agree that this defect stays neutral, with no donor or acceptor level. These results aren't independent: the hybrids start from r²SCAN+rVV10's structures and spins, or from each other's, and try no other charge, and r²SCAN+rVV10 takes HSE06's band edges.", "formation_energy_from_the_elements_in_mid_gap": {"about": "The guest comes from its element at 0 K, and any atom that it replaces returns to its own, so no compound limits their chemical potentials. The Fermi level is in the middle of HSE06's gap, and each method has its own lowest charge there. The elements have r²SCAN's structures and magnetic orders in each method, but for weak moments and moves worth under 0.05 eV, and any change that r²SCAN found in a larger supercell is added in each. Unless it's noted otherwise, the r²SCAN and rev-vdW-DF2 values are VASP's, shifted by our DFT code's difference from it on single points in r²SCAN. The HSE06 value comes from the same code and supercells as its levels, with no dispersion forces. The rev-vdW-DF2 value comes from single points in VASP on r²SCAN's structures and spins, at each charge within 0.5 eV of the lowest in r²SCAN. HSE06's and rev-vdW-DF2's formation energies haven't been checked against measurements. The 4f electrons of Gd are held in the core, in the metal too, which may move all these values alike by some tenths of an eV.", "r²SCAN+rVV10": {"program": "VASP, shifted towards our DFT code", "charge": 0, "energy_eV": -0.7}, "HSE06": {"program": "our DFT code", "charge": 0, "energy_eV": -0.58, "by_charge_with_fermi_level_at_valence_band_top_eV": {"0": -0.58}}, "rev-vdW-DF2": {"program": "VASP, shifted towards our DFT code", "charge": 0, "energy_eV": -0.18}, "agreement": {"on_the_sign": "they agree", "spread_eV": 0.52, "spread_as_percent_of_the_mean_size": 107}}, "explaining_quantities": {"about": "These are for the first supercell, and the charges that came out stable, except those whose energy is only an estimate. Each functional relaxes from the last one's structure, and stops once it's predicted to gain under 8 meV more (16 in r²SCAN, after its first step), so distances may be a few hundredths of an Å off its own minimum, or still the last one's. One k-point can split bonds that should be equal, by as much as 6% for a soft centre in a narrow gap, and so a splitting of that size doesn't show a real distortion. A guest's move off its site may be false too. Orbitals are Kohn–Sham ones at the supercell's one k-point, which misses the band edges, and count from that functional's own valence-band top with no correction for the cell's charge, so they aren't transition levels. The nearest atoms needn't all be bonded.", "host_band_edges_on_r²SCAN+rVV10's_structure_with_the_mean_potentials_aligned": {"r²SCAN+rVV10": {"valence_band_top_eV": 0.0, "conduction_band_bottom_eV": 0.74}, "HSE06": {"valence_band_top_eV": -0.17, "conduction_band_bottom_eV": 0.87}}, "host_static_permittivity_in_r²SCAN_principal_values": [13.6, 13.6, 13.6], "r²SCAN+rVV10": {"moments_and_shares": "within VASP's atomic spheres", "nearest_atoms_of_the_replaced_atom_Å": {"As": [2.48, 2.48, 2.48, 2.48]}, "by_charge": {"0": {"no_atom_moved_in_this_functional": true, "nearest_atoms_Å": {"As": [2.76, 2.76, 2.76, 2.76]}, "guest_off_its_site_Å": 0.04, "largest_move_of_a_host_atom_Å": 0.31, "the_cell's_moment_μB": 0, "highest_filled_orbital": {"eV": -0.46, "percent_on_the_guest": 7}, "lowest_empty_orbital": {"eV": 2.01, "percent_on_the_guest": 6}}}}, "HSE06": {"moments_and_shares": "Hirshfeld's and Voronoi's, in our DFT code", "nearest_atoms_of_the_replaced_atom_Å": {"As": [2.48, 2.48, 2.48, 2.48]}, "by_charge": {"0": {"nearest_atoms_Å": {"As": [2.78, 2.78, 2.79, 2.79]}, "guest_off_its_site_Å": 0.03, "largest_move_of_a_host_atom_Å": 0.33, "the_cell's_moment_μB": 0, "highest_filled_orbital": {"eV": -0.51, "percent_on_the_guest": 3}, "lowest_empty_orbital": {"eV": 2.37, "percent_on_the_guest": 3}}}}, "DD-RSH-CAM": {"moments_and_shares": "Hirshfeld's and Voronoi's, in our DFT code", "nearest_atoms_of_the_replaced_atom_Å": {"As": [2.48, 2.48, 2.48, 2.48]}, "by_charge": {"0": {"nearest_atoms_Å": {"As": [2.79, 2.79, 2.79, 2.79]}, "guest_off_its_site_Å": 0.04, "largest_move_of_a_host_atom_Å": 0.33, "the_cell's_moment_μB": 0, "highest_filled_orbital": {"eV": -0.5, "percent_on_the_guest": 3}, "lowest_empty_orbital": {"eV": 2.41, "percent_on_the_guest": 4}}}}}, "structure": {"host": {"relaxed_in": "r²SCAN+rVV10", "relaxed_by": "our DFT code", "cell": {"a": 5.973}, "sites": [["In", "3c", 0, 0.5, 0.5], ["Al", "1a", 0, 0, 0], ["As", "4e", 0.2392, 0.2392, 0.2392]], "starting_structure": "an ordered model of a disordered alloy, made by putting other elements into a structure from the Materials Project or the Crystallography Open Database and relaxing it with the learned potential PET-OMat"}, "defect_in_r²SCAN+rVV10": {"supercell_vectors_Å": [[-5.973, -5.973, 5.973], [-5.973, 5.973, 5.973], [-5.973, 0.0, -11.945]], "the_16_nearest_atoms_from_the_guest_by_charge_Å": {"0": [["As", 1.61, 1.57, 1.6], ["As", -1.59, 1.56, -1.63], ["As", -1.57, -1.65, 1.56], ["As", 1.56, -1.63, -1.58], ["In", -3.04, -0.06, 3.01], ["In", -3.05, 3.0, -0.03], ["In", 0.02, 3.02, 3.04], ["In", 3.06, 3.01, -0.01], ["In", 3.04, -0.06, -3.03], ["In", 3.05, -0.03, 3.04], ["In", -0.01, 3.02, -3.07], ["In", -3.04, -0.03, -3.07], ["In", 0.0, -3.1, 3.04], ["In", 3.05, -3.1, -0.02], ["In", -3.04, -3.1, -0.01], ["In", 0.01, -3.09, -3.07]]}}}, "notes": {"on all the methods": ["Charges from +4 to −4 were calculated, in a supercell of 48 atoms whose images lie 10.3 Å apart. There, at one mean-value k-point, away from Γ, VASP relaxed 43 defect structures with PBEsol, and then, with r²SCAN+rVV10, the best at each charge that the defect held. A relaxation stops, often at its first step in the second functional, once it is predicted to gain under 4 meV more in the first or 8 meV in the second (16 after its first step), and that gain is counted. One that runs out of steps may have up to 50 meV left. The size correction (after Kumagai and Oba) uses a static permittivity of 13.6. Of the structures in PBEsol, 4 began from random distortions, at a charge of 0. Where PBEsol left other forms near the best there, the lowest few were relaxed in r²SCAN+rVV10 too. Last, two in PBEsol began from the best structure of a nearby charge. That stage found no clearly lower state that is counted.", "The 4f electrons of Gd are held in the core, so any band edge, level or trapping that they would bring is left out.", "An electron that might trap itself beside it wasn't sought.", "Only the nearest neighbours are listed, so longer bonds may be left out.", "Every value leaves out spin–orbit coupling, which in r²SCAN+rVV10 narrows the host's gap by 0.10 eV (14%).", "The host was relaxed with its symmetry kept. On a coarser k-mesh that both codes took, VASP's gap with the supercell's PAW files differs from our DFT code's in HSE06 by −0.013 eV (−1.3%), and in DD-RSH-CAM by −0.074 eV (−6.4%). The conduction-band bottom is set by our DFT code's gap, so depths below it from VASP's cells would change by as much against VASP's own.", "DD-RSH-CAM's share of exact exchange comes from the electronic permittivity in r²SCAN, and wasn't made self-consistent. Fitted to the screening in the random-phase approximation on r²SCAN's bands, its inverse range is 1.17 Å⁻¹.", "The search can still miss a lower structure. In 91 settled defects of a random sample, twelve further random starting structures at each charge that they held lowered the least energy at some Fermi level by over 0.1 eV in 11, in r²SCAN's first supercell. The median of those falls was 0.4 eV (17% of the gap), and the largest 1.9 eV. Counting unstable charges too, 27 of 424 states fell by over 0.1 eV. This record's values include no such further random structures.", "To scale any error here, 0.1 eV is 9.6% of this crystal's gap in HSE06. The tests and other runs of ours that the methods' notes cite mostly used earlier builds of the programs."], "on r²SCAN+rVV10": ["Aligned by the mean electrostatic potential, HSE06's valence-band top lies 0.17 eV below r²SCAN+rVV10's, and its conduction-band bottom 0.13 eV above r²SCAN+rVV10's, whose gap is 0.74 eV with the supercell's settings. Unless it is said below, a deep level stays put while those edges move, so its depth changes by that edge's shift.", "With r²SCAN+rVV10, VASP also relaxed the states that are stable or nearly so in a larger supercell, of 96 atoms whose images lie 14.6 Å apart, and corrected them likewise. That changed their energies by −0.02 eV at 0. In that cell they and the perfect crystal were last relaxed with four k-points in place of one, which by itself changed their energies by up to 0.05 eV. The results include those changes, while the structures are the first cell's. Any other charge takes the change of the nearest one that was repeated. Counting from the valence-band top, the first cell alone gave no level in the gap.", "The defect is neutral at every Fermi level, with no level in the gap.", "At a charge of 0, it has 4 As at 2.76 Å, where Al had 4 As at 2.47 Å.", "These energies put the crystal 8 meV per atom above its competing phases of other formulas, which is within the functional's error, so it is taken as level with them, which narrows the chemical potentials' range or fixes them.", "With the Fermi level at the valence-band top, the formation energy is 5.04 eV at a charge of +4, 4.09 eV at +3, 3.37 eV at +2, 2.73 eV at +1, 6.01 eV at −2, 8.47 eV at −3 and 11.22 eV at −4. By these runs those charges are never stable, and in a larger cell the defect may not keep them.", "The chemical potentials rest on energies at 0 K in r²SCAN+rVV10, by our DFT code, of the elements, the host and any competing phases, each relaxed within its symmetry and searched for lower magnetic states in small cells. Those phases were picked from lists of known and predicted crystals by earlier calculations and learned potentials' estimates, so one may have been missed. Unmeasured cells that seem to be only the host with a little of the guest weren't counted.", "The formation energy depends only on the difference between the two chemical potentials, and other pairs may give the same.", "In our DFT code's runs too the 4f electrons of Gd were held in the core, which can put a potential that is counted from the metal some tenths of an eV off."], "on HSE06": ["Our DFT code then relaxed the perfect cell and eight of the defect's structures in HSE06, on the same lattice but without dispersion forces. The perfect cell's atoms hardly moved. The valence-band top and the gap of 1.04 eV are HSE06's by our DFT code for the crystal's own cell, whose atoms were relaxed likewise, but on a k-mesh and with its symmetry kept. That hardly changed the gap.", "At each structure's end our DFT code searched for a lower electronic state, with the net spin free. The atoms were held in that search, so it can miss a state that is lower only once they have moved. For the states that count it found none more than 0.03 eV lower.", "With r²SCAN+rVV10, VASP also relaxed the states that are stable or nearly so in a larger supercell, of 96 atoms whose images lie 14.6 Å apart, and corrected them likewise. That changed their energies by −0.02 eV at 0. In that cell they and the perfect crystal were last relaxed with four k-points in place of one, which by itself changed their energies by up to 0.05 eV. HSE06 wasn't run in that cell, and its energies at those charges are given the same changes. Any other charge takes the change of the nearest one that was repeated.", "The defect is neutral at every Fermi level, with no level found in the gap. No positive state was found to be stable in the gap. No negative state was found to be stable in the gap.", "Counting from the valence-band top, the study from r²SCAN+rVV10's energies, in the same gap, has no level in the gap.", "At a charge of 0, it has 4 As at 2.79 Å, where Al had 4 As at 2.47 Å.", "The defect's own relaxation in HSE06 gained 0.82 eV at +4, 0.11 eV at +3, 0.06 eV at +2, 0.08 eV at +1, 0.01 eV at 0, 0.02 eV at −2, 0.02 eV at −3 and 0.03 eV at −4."], "on DD-RSH-CAM": ["Our DFT code then relaxed the perfect cell and eight of the defect's structures in DD-RSH-CAM, on the same lattice but without dispersion forces. The perfect cell's atoms hardly moved. The valence-band top and the gap of 1.15 eV are DD-RSH-CAM's by our DFT code for the crystal's own cell, whose atoms were relaxed likewise, but on a k-mesh and with its symmetry kept. That hardly changed the gap. DD-RSH-CAM's share of exact exchange falls from 100% at short range to 9% at long range, which is the inverse of the crystal's electronic permittivity, and is half way between at 0.4 Å.", "At each structure's end our DFT code searched for a lower electronic state, with the net spin free. The atoms were held in that search, so it can miss a state that is lower only once they have moved. For the states that count it found none more than 0.03 eV lower.", "With r²SCAN+rVV10, VASP also relaxed the states that are stable or nearly so in a larger supercell, of 96 atoms whose images lie 14.6 Å apart, and corrected them likewise. That changed their energies by −0.02 eV at 0. In that cell they and the perfect crystal were last relaxed with four k-points in place of one, which by itself changed their energies by up to 0.05 eV. DD-RSH-CAM wasn't run in that cell, and its energies at those charges are given the same changes. Any other charge takes the change of the nearest one that was repeated.", "The defect is neutral at every Fermi level, with no level found in the gap. No positive state was found to be stable in the gap. No negative state was found to be stable in the gap.", "Counting from the valence-band top, the study from r²SCAN+rVV10's energies, in HSE06's gap of 1.0 eV, has no level in the gap.", "At a charge of 0, it has 4 As at 2.79 Å, where Al had 4 As at 2.47 Å.", "The defect's own relaxation in DD-RSH-CAM gained 0.73 eV at +4, 0.02 eV at +3, 0.02 eV at +2, 0.04 eV at +1, 0.01 eV at 0, 0.01 eV at −2, 0.01 eV at −3 and 0.02 eV at −4."]}, "run_times": ["HSE06 single point, with a search for lower states, in our DFT code (48 atoms): 328 s on 8 vCPUs (Intel Xeon).", "HSE06 relaxation, with a search for lower states, in our DFT code, 10 runs (48 atoms): 329 to 1,159 s each on 8 vCPUs (AMD EPYC, Intel Xeon).", "HSE06 band edges of the host in our DFT code, 2 runs (8 atoms): 13 s each on 16 vCPUs (AMD EPYC).", "HSE06 relaxation of the host's own cell in our DFT code (8 atoms): 22 s on 8 vCPUs (Intel Xeon).", "DD-RSH-CAM single point, with a search for lower states, in our DFT code (48 atoms): 418 s on 8 vCPUs (Intel Xeon).", "DD-RSH-CAM relaxation, with a search for lower states, in our DFT code, 10 runs (48 atoms): 417 to 2,846 s each on 8 vCPUs (AMD EPYC, Intel Xeon).", "DD-RSH-CAM band edges of the host in our DFT code, 2 runs (8 atoms): 14 to 25 s each on 16 vCPUs (AMD EPYC, Intel Xeon).", "DD-RSH-CAM relaxation of the host's own cell in our DFT code (8 atoms): 57 s on 8 vCPUs (Intel Xeon).", "HSE06 single point of a reference in our DFT code, 2 runs (1 to 2 atoms): 11 to 19 s each on 8 vCPUs (AMD EPYC).", "r²SCAN+rVV10 single point, with a search for lower states, in our DFT code, 2 runs (48 atoms): 46 to 138 s each on 8 vCPUs (AMD EPYC, Intel Xeon).", "r²SCAN+rVV10 single point of a reference in our DFT code, 2 runs (1 to 2 atoms): 3 to 6 s each on 8 vCPUs (AMD EPYC)."]}